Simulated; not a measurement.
{"formula": "ScCoRuSi2", "space_group": "I-4m2", "property": "optical response and colour of a metal", "method": {"name": "r²SCAN", "program": "dft", "known_error": "In our tests on 21 metals, its reflectance near 633 nm missed the measured one by 4 percentage points in the median, but by 19 to 28 in copper, TiN and AuAl₂, and in an earlier test by 38 in VN."}, "notes": ["The spectrum is that of independent particles, without local fields or spin–orbit coupling. The free electrons' damping isn't calculated, but taken as 0.1 eV. The transitions between bands are smeared by 0.1 eV, and their lifetimes, which would smooth peaks and dips, are left out.", "A reflectance is a flat surface's at normal incidence, and the colour is that of its mirror reflection in daylight. They and ε are means over polarisations. The film is free-standing and has that mean ε, and the sunlight is AM1.5G. The sphere is far smaller than the wavelength, and a value for a range is a mean over photon energy.", "The lowest plasmon is taken as the first energy at which ε₁ rises through zero with an ε₂ under 2, or under 5 if that zero is sharp. The strongest peak of energy loss can lie far higher. Over 8 eV ε₁ often grazes zero, so the plasmon can be many eV wide, and another zero could have counted. Its energy hasn't been tested against measurement.", "The remaining notes are on the crystal's structure and ground state.", "r²SCAN puts the magnetic metals Cr, Fe and Co too low in energy beside many of their compounds, so one that has been made can seem unstable, most of all where that element is among its competing phases."], "values": {"unscreened_plasma_energy_of_free_electrons_eV": 4.78, "least_unscreened_plasma_energy_over_polarisations_eV": 4.15, "polarisation_of_plasmon_and_onset": "along c", "lowest_plasmon_eV": 18.46, "interband_onset_eV": null, "reflectance_percent": {"450 nm": 42, "550 nm": 44, "633 nm": 52, "650 nm": 53}, "permittivity_at_633_nm": {"ε1": -2.6, "ε2": 18}, "interband_ε2": {"0.5 eV": 25, "0.75 eV": 35, "1 eV": 15, "1.25 eV": 16, "1.5 eV": 20, "2 eV": 16, "3 eV": 12, "5 eV": 8.1}, "plasmonic_quality_−ε1/ε2_at_633_nm": 0.14, "colour_CIELAB": {"L*": 73, "a*": 4, "b*": 3, "C*": 5}, "sunlight_absorbed_by_an_opaque_piece_percent": 46, "daylight_through_a_10_nm_film_percent": 32, "width_of_hyperbolic_range_eV": 0.0, "absorption_of_a_small_sphere_in_water_um2_per_um3": {"400 to 700 nm": 17, "700 to 1350 nm": 6.5}, "mean_interband_ε2_from_800_to_2500_nm": 22}, "structure": {"cell": {"a": 3.923, "c": 9.492}, "sites": [["Sc", "2a", 0, 0, 0], ["Co", "2c", 0, 0.5, 0.25], ["Ru", "2d", 0, 0.5, 0.75], ["Si", "4e", 0, 0, 0.3745]], "relaxed_in": "r²SCAN", "starting_structure": "a calculated one from the Alexandria database"}, "ground_state": {"method": "r²SCAN", "program": "dft", "energy_above_hull_meV_per_atom": 26, "magnetic_order": "none"}, "notes_on_the_results": {"notes": ["The free electrons' plasma energy is 4.78 eV (4.2 across c and 5.8 along c). The plasmon is given for light polarised along c, where the crystal conducts best. That polarisation's ε₁ first rises through zero at 1.96 eV, but with an ε₂ of 7.9 that is too damped to count as a plasmon. The lowest zero that is sharp, or has little loss, is the plasmon at 18.46 eV.", "Up to 8 eV, the mean ε₂ of the transitions between bands has local peaks of 37 at 0.7 eV and 20 at 1.6 eV. For light polarised along c, the ε₂ of the transitions between bands is already over 1 at 0.3 eV, the lowest energy that is looked at, so no onset is given. A clear window, in which it stays under 1 just above the plasmon, is looked for only where the plasmon lies under 5 eV.", "At 633 nm, by axis, ε is −3.8 + 23i across c and −0.08 + 7.9i along c. Depending on the polarisation, it reflects 59% across c and 38% along c, a contrast of 21 points.", "The absorption of a small sphere of it in water has no strong, clear peak between 0.5 and 5 eV, but rises to 49 μm² per μm³ by 5 eV. The sphere's plasmon needs ε₁ near −3.5 and a small ε₂.", "From 0.96 eV to 1.88 eV, ε₁ is negative for one polarisation and positive for another, and that is the widest of several such stretches. But to count as hyperbolic it has to be larger in size than ε₂ in both, and no such range is 0.05 eV wide. Within that stretch it comes nearest at 1.24 eV, where ε is 12 + 20i across c and −16 + 11i along c."]}, "run_times": {"this_property": ["r²SCAN single point with independent-particle optics (5 atoms, 864 k-points, 66 bands, k·p interpolation between the k-points): 50 s on 4 vCPUs (AMD EPYC)."]}}